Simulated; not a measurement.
{"formula": "Sr5Ta4O15", "space_group": "P-3c1", "property": "barrier to an ion's migration", "of": {"ion": "Sr", "charge": 2, "mechanism": "vacancy", "path": "the easiest that leads in all three directions"}, "method": {"name": "r²SCAN in a supercell, on paths from nudged elastic bands in the learned potential PET-MAD", "program": "The DFT code, with UPET 0.3.1 and ASE 3.30 for the paths", "known_error": "For doubly charged ions in crystals without moments we have compared only four barriers with measurements, which plain r²SCAN missed by 0.1 to 0.3 eV, three of them too low; the highest of those barriers is about 2.7 eV."}, "notes": ["The barrier is the least energy, above the lowest form of one isolated vacancy, at which the hops that were found join into one network in three directions. The energy to make the vacancy, its binding to other defects, and zero-point motion are left out.", "The supercell has 144 atoms and repeats every 9.8 Å, with the crystal's lattice held. The vacancy is made by removing Sr²⁺, against a uniform background charge, so no polaron goes with it.", "The potential's own figures and the size corrections come from structures that the learned potential PET-MAD relaxed and DFT didn't. The potential was trained on r²SCAN, and has no notion of charge.", "Each energy has its own size correction, for the strain between the defect and its periodic copies, which the potential finds in a cell of 288 atoms. The nearest copies lie hardly farther off in the larger cell, so it shows only part of the strain.", "An element's sites are numbered in the order in which the structure lists them.", "The search follows a limited number of forms and hops, and can miss a lower path.", "Fixed settings of the search for hops, unless a run says otherwise: BFGS relaxes the defect's forms to 0.015 eV/Å or for 150 steps, whichever comes first. Each hop is first relaxed halfway along, in up to 5 of the roomiest ways past the atoms in between. Only hops that may bear on a barrier, and a few more, get a band, by one of those ways. Another way gets one only if its middle lies below that band's top, so a lower way can be missed. A band starts with 5 to 9 images between its ends, and has springs of 1 eV/Å² and the improved tangent. FIRE moves it to 0.3 eV/Å or for 25 steps, and then, with its top image climbing and looser limits for the others, to 0.04 eV/Å or for 80 steps. A band that passes a resting place is split there. A top image that hasn't settled is then moved on its own, by BFGS. A hop is given up if its ends relax to other places, if over 0.12 eV/Å is left on its top image, or if an atom jumps over 2.2 Å between images. In a larger cell BFGS relaxes each form and saddle to 0.01 eV/Å or for 110 steps, with a saddle kept from moving along its unstable mode, or along its band if none is found. It counts as lost there if its fastest atom's distance to one of its 4 nearest neighbours changes by over 0.3 Å. Any band still running 120 minutes into the search is stopped, and so is any relaxation at 180 minutes.", "Fixed settings of the denser bands in PET-MAD: up to 12 hops that still have no saddle, and may decide the easiest path or the barrier that was asked for, get such bands from two starts, and keep the lower. Those have 7 to 35 images between their ends, whatever number the run has set, and springs of 5 eV/Å². FIRE moves them whole for up to 250 steps, and only then do their top images climb, by BFGS. They are given up 220 minutes into the search, and in this potential the search's other two limits on time are 180 minutes longer than usual.", "Fixed settings of DFT's correction of a hop: it takes up to 10 quasi-Newton steps, which start from the potential's force constants and move no atom over 0.2 Å. They end once the next is predicted to change the energy by under 0.02 eV, or 0.06 after the last that is allowed, and that change is added. A saddle whose first forces reach 0.15 eV/Å (rms) is also tested by a step off it, if any step is left.", "The values leave out spin–orbit coupling.", "The remaining notes are on the crystal's structure and ground state.", "In a wide-gap oxide of Ti, V, Nb, Ta, Mo or W, the gap in r²SCAN is typically 0 to 15% below the measured edge of absorption, by our tests."], "caution": "Some of these results are doubtful; see the notes after them.", "structure": {"cell": {"a": 5.661, "c": 23.057}, "sites": [["Sr", "2a", 0, 0, 0.25], ["Sr", "4d", "1/3", "2/3", 0.0281], ["Sr", "4d", "1/3", "2/3", 0.3601], ["Ta", "4c", 0, 0, 0.0921], ["Ta", "4d", "1/3", "2/3", 0.1978], ["O", "6f", 0.4594, 0, 0.25], ["O", "12g", 0.1012, 0.3317, 0.4439], ["O", "12g", 0.1209, 0.3304, 0.6546]], "relaxed_in": "r²SCAN", "starting_structure": "a calculated one from the Materials Project"}, "values": {"barrier_in_all_three_directions_eV": 4.23, "hops_calculated_in_DFT": [{"between": "Sr1 and Sr3", "length_Å": 4.14, "saddle_above_the_lowest_form_eV": 4.23}], "energy_above_the_lowest_form_eV": {"Sr1": 0.0, "Sr2": 0.04}, "neighbours_of_the_moving_ion": {"at_the_limiting_saddle": "4 O at 2.30 to 2.37 Å, 1 more O at 2.99 Å and 4 Ta at 3.01 to 3.24 Å", "nearest_other_atom_there": "O at 3.03 Å", "nearest_O_there_had_they_not_moved": "1.55 to 2.38 Å", "nearest_O_when_it_is_on_its_lattice_site": "6 at 2.56 to 2.60 Å"}, "size_correction_in_the_barrier_eV": -0.06, "by_the_learned_potential_alone": {"barrier_in_all_three_directions_eV": 4.23, "energies_along_the_limiting_hop_without_size_correction_eV": [0.0, 0.32, 1.44, 3.17, 4.28, 3.3, 1.76, 0.63, 0.31], "limiting_hop_bows_by_Å": 0.2}}, "ground_state": {"method": "r²SCAN", "program": "dft", "energy_above_hull_meV_per_atom": 0, "magnetic_order": "none"}, "notes_on_the_results": {"notes": ["As the potential relaxes it, without DFT, the vacancy is lowest at Sr1. It is 0.03 eV higher at Sr2 and 0.32 eV higher at Sr3.", "For the lowest vacancy and the other form, DFT's energy is that of a structure which the potential relaxed and DFT didn't, since DFT's forces on it were already small. The path also needs 2 other kinds of hop, with lower saddles, which this calculation left to the potential.", "On the potential's vacancy and saddle, r²SCAN found forces of 0.05 eV/Å (rms). Relaxing the saddle in r²SCAN moved atoms by up to 0.04 Å. That took 1 step for the saddle.", "Of 7 candidate hops, the potential has a finished band for 4. The search dropped 3 of the 7 beforehand, for lying over about 5 eV halfway or for sliding to another resting place. With no correction for the cell's size, it has the limiting hop's top at 4.28 eV. The lowest hops that this calculation left to the potential are one from Sr2 to Sr2, of 3.52 Å, with its top at 0.83 eV; one from Sr2 to Sr3, of 4.16 Å, at 3.09 eV; one from Sr2 to Sr3, of 3.87 Å along c, at 3.26 eV.", "The easiest path, which crosses the crystal in the ab plane, takes 0.67 eV, by a calculation that rests partly on structures which only the potential relaxed.", "The potential's own barrier is rough, as any over 3 eV is, since a potential learns few cells that are so squeezed.", "In the supercell the potential has 0.83 eV for the saddle that limits its own easiest path, and on the same structures, with no atom moved, a second potential, PET-OMat, has 1.19 eV.", "The remaining notes are on the crystal's structure and ground state.", "Learned potentials relaxed some other structures of this formula and put them higher, and DFT didn't calculate them, so one may still be lower."]}, "run_times": {"this_property": ["The learned potential PET-MAD, relaxations and nudged elastic bands for a vacancy's hops, then single points of the smaller cell in PET-OMat (143 atoms, at least 4 paths, minima and saddles relaxed again with 287 atoms): 12 min on 16 vCPUs (AMD EPYC).", "The learned potential PET-MAD, finite-difference Hessian to precondition DFT's steps, 3 runs (143 atoms): 3.4 to 7.0 min each on 4 vCPUs, summing to 16 min.", "r²SCAN single point, 4 runs (143 atoms, 1 k-point, charged cell): 19 to 27 s each on 16 vCPUs (AMD EPYC), summing to 89 s.", "Together these used 4.5 vCPU-hours."]}}